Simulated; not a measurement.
{"formula": "CuTiF6", "space_group": "I4/mmm", "property": "band gap and magnetic moments under pressure", "method": {"name": "r²SCAN, from cells of slightly less and more volume with the shape and atoms relaxed, at 0 K", "program": "dft", "known_error": "In our tests of r²SCAN on nine mostly stiff crystals without moments, the gap's dE/d ln V was on average 1.0 eV from the measured one and its dE/dP 7 meV per GPa, though a soft crystal's error per GPa can be many times that, and those tests say nothing of a magnet's slopes."}, "notes": ["The remaining notes are on the crystal's structure and ground state.", "r²SCAN can choose the wrong magnetic order, or give one to a crystal that really has none."], "caution": "Some of these results are doubtful; see the notes after them.", "values": {"gap_slope_with_pressure_meV_per_GPa": -54.5, "gap_slope_with_log_volume_eV": 4.26, "least_direct_gap_slope_with_log_volume_eV": 4.02, "log_moment_slope_with_log_volume": 0.07, "hydrostatic_bulk_modulus_GPa": 78.2}, "structure": {"cell": {"a": 5.374, "c": 8.073}, "sites": [["Cu", "2a", 0, 0, 0], ["Ti", "2b", 0, 0, 0.5], ["F", "4e", 0, 0, 0.2725], ["F", "8h", 0.2518, 0.2518, 0]], "relaxed_in": "r²SCAN", "starting_structure": "a calculated one from the Alexandria database"}, "ground_state": {"method": "r²SCAN", "program": "dft", "energy_above_hull_meV_per_atom": 13, "band_gap_eV": 0.75, "magnetic_order": "ferromagnetic", "kind_of_order_is_decided_in_this_method": false}, "notes_on_the_results": {"notes": ["With 2% less and more volume (steps of 0.02 in ln V), and the shape and atoms relaxed, in the same magnetic order, the pressure changes by +1.70 and −1.43 GPa, which is a bulk modulus of 78.2 GPa. Each 1% of volume changes a by 0.21% and c by 0.58%.", "The r²SCAN gap changes by −87 meV when squeezed and by +84 meV when stretched, so dE/d ln V is 4.26 eV and dE/dP is −54.5 meV per GPa.", "The least direct gap changes by −82 meV when squeezed and by +79 meV when stretched, so its dE/d ln V is 4.02 eV and its dE/dP is −51.4 meV per GPa.", "The integral of the spin density's size, which is 0.13 μB per atom, changes by −0.14% when squeezed and by +0.15% when stretched, so d ln m/d ln V is 0.07. The net moment doesn't change.", "Its elastic constants didn't settle whether the structure is mechanically stable, and these results are for it with its symmetry kept.", "The remaining notes are on the crystal's structure and ground state.", "The crystal's relaxation began in space group Fm-3m with 8 atoms in the primitive cell, and didn't keep that symmetry.", "The crystal lies 13 meV per atom above another structure of this formula, one from the Materials Project in space group P-1.", "The magnetic order is undecided, since the lowest states are too close to rank with confidence.", "Without a U, the gap in r²SCAN of a compound with moments on an open d shell can be several times too narrow."]}, "run_times": {"this_property": ["r²SCAN relaxation in a fixed cell, 7 runs (16 atoms, 150 k-points, spin-polarised): from 8 s to 37 s (both of those: 3 steps) on 16 vCPUs, summing to 2.5 min.", "r²SCAN single point, 2 runs (8 atoms, 7×7×7 k-mesh, spin-polarised): 15 to 16 s each on 4 vCPUs (Intel Xeon).", "r²SCAN single point with band energies, 3 runs (8 atoms, 7×7×7 k-mesh, spin-polarised): from 20 s to 23 s (both of those: bands at 44 k-points) on 4 vCPUs (Intel Xeon), summing to 63 s.", "Together these used 45 vCPU-minutes."]}}